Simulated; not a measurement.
{"formula": "SrCuMg30O32", "space_group": "P4/mmm", "property": "orbital make-up of the electronic states", "method": {"name": "r²SCAN+U (U = 3 eV on Cu), with Löwdin's projections of the states", "program": "our DFT code", "known_error": "In our tests on eleven compounds of Cr to Ni, VASP's U, which acts on other orbitals than our DFT code's, gave the d states 1 to 9 points more of the valence edge, in one made the lowest empty state another band's, and moved the d states' centre up by up to 0.4 eV and the anion's p down by up to 0.6 in the five where those were compared, while another choice of orbitals often changes a share by 10 to 60% of itself."}, "notes": ["Our DFT code projects the states on free atoms' orbitals, made orthogonal by Löwdin's method, and our own script averages over energy, so counts and shares are approximate.", "A shell's centre is the mean energy of the middle 80% of its filled states, over all its element's atoms, and its marks are the means around their 10% and 90% points. Its count includes its share of the bonds, so a formally empty shell has one too.", "What a shell has below the lowest energy that is counted, as in the 2s bands of N, O and F, is left out, so its count can be short.", "Energies are from the valence-band top, and states are counted down to −12 eV. A shell may have gaps between its marks, so its centre is a mean and needn't be a level. Weight in a distant band can pull a mark far out, and the centre too.", "The U lowers the filled states of the shell that it acts on and raises the empty ones, so these figures depend on its size.", "The shares of the highest filled and the lowest empty state are means over any states that are degenerate with them. Those within 0.3 eV can differ, since a flatter band nearby can outweigh that state.", "The rest of the states lies in shells that aren't named, such as most elements' outer s, or in no orbital, as between the atoms. Most metals' empty p shells aren't projected on, so their neighbours' counts and shares take in part of that weight.", "The empty d shell of Sr is projected on for the shares, and not for the counts.", "The d shell of Sr is wide enough to take in part of the neighbours' states, so its weight in the filled states can be too high.", "The remaining notes are on the crystal's structure and ground state.", "In our tests on ten oxides and oxychlorides of divalent Cu, the gap in r²SCAN with a U missed measured ones by 0.4 eV on average, and was from 1.0 too narrow to 0.4 too wide.", "r²SCAN+U can choose the wrong magnetic order, or give one to a crystal that really has none."], "caution": "The crystal's structure or ground state is in some doubt; see the notes after the results.", "structure": {"cell": {"a": 8.52, "c": 8.446}, "sites": [["Sr", "1a", 0, 0, 0], ["Cu", "1b", 0, 0, 0.5], ["Mg", "1c", 0.5, 0.5, 0], ["Mg", "1d", 0.5, 0.5, 0.5], ["Mg", "2e", 0, 0.5, 0.5], ["Mg", "2f", 0, 0.5, 0], ["Mg", "4j", 0.2552, 0.2552, 0], ["Mg", "4k", 0.2498, 0.2498, 0.5], ["Mg", "8s", 0.2565, 0, 0.256], ["Mg", "8t", 0.2507, 0.5, 0.2508], ["O", "2g", 0, 0, 0.2741], ["O", "2h", 0.5, 0.5, 0.2506], ["O", "4i", 0, 0.5, 0.2525], ["O", "4l", 0.2698, 0, 0], ["O", "4m", 0.2601, 0, 0.5], ["O", "4n", 0.2538, 0.5, 0], ["O", "4o", 0.2517, 0.5, 0.5], ["O", "8r", 0.2494, 0.2494, 0.2498]], "relaxed_in": "r²SCAN+U (U = 3 eV on Cu)", "starting_structure": "a calculated one from the Materials Project"}, "values": {"filled_shells": {"Cu 3d": {"electrons_per_atom": 9.2, "centre_eV": -3.28, "lower_mark_eV": -5.3, "upper_mark_eV": -0.9}, "O 2p": {"electrons_per_atom": 5.5, "centre_eV": -2.48, "lower_mark_eV": -4.4, "upper_mark_eV": -1.2}}, "shares_within_0.3_eV_of_the_valence_band_top_percent": {"O 2p": 68, "Cu 3d": 28, "the rest": 4}, "shares_within_0.3_eV_of_the_conduction_band_bottom_percent": {"Cu 3d": 65, "O 2p": 28, "Sr 4d": 1, "the rest": 7}, "shares_of_the_highest_filled_state_percent": {"O 2p": 62, "Cu 3d": 35, "the rest": 3}, "shares_of_the_lowest_empty_state_percent": {"Cu 3d": 65, "O 2p": 27, "Sr 4d": 1, "the rest": 7}}, "ground_state": {"method": "r²SCAN+U", "program": "our DFT code", "energy_above_hull_meV_per_atom": 47, "magnetic_order": "antiferromagnetic"}, "notes_on_the_results": {"notes": ["The remaining notes are on the crystal's structure and ground state.", "The electrons with a U may settle in several states, and this is the lowest that a search found in this cell."]}, "run_times": {"this_property": ["Our DFT code, r²SCAN+U single point with density of states, 2 runs (128 atoms, 3×3×3 k-mesh, 175-point k-mesh for the density of states, spin-polarised): 16 min each on 16 vCPUs (Intel Xeon).", "Of these, the runs added for the analysis of the shells (methods run: r²SCAN+U) used 4.3 vCPU-hours.", "Of these, the runs added for the analysis of the band edges (methods run: r²SCAN+U) used 4.4 vCPU-hours.", "A calculation may also rest on runs that weren't added for it."]}}